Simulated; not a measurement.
{"formula": "PrBi2O4Br", "space_group": "P4/mmm", "property": "Seebeck coefficient against doping and temperature", "of": {"carriers": "electrons"}, "method": {"name": "Boltzmann equation at a constant relaxation time, on HSE06's bands without spin–orbit coupling, as our own script fitted them to its levels and r²SCAN's", "program": "Our DFT code and BoltzTraP2 26.3.1", "known_error": "In our only tests with gaps over 1 eV in r²SCAN, on three oxides and TiCoSb, whose gaps reach 2.2 eV, it fell short of all 14 measured coefficients, typically by a third. Those tests were with spin–orbit coupling. Our checks add no k-points between the lines that a note describes, so a value can occasionally be off by several times what they show, above all where many bands cross near an edge, as in a supercell."}, "notes": ["Each mass is that of one parabolic band with as many electrons and the same conductivity or Seebeck coefficient.", "The values without an axis are for grains of all orientations side by side.", "While one sign of carrier conducts, the coefficient depends on how the relaxation time changes with energy, and not on its length. The second set of values has scattering in proportion to the density of states, which in doped crystals missed measurements by more, nearly always falling short, and sometimes had the wrong sign.", "The highest power factor is sought among the dopings of 10¹⁷ to 10²¹ per cm³ that give the coefficient the carriers' own sign, and leave the Fermi level within 0.5 eV of the gap.", "Doping only moves the Fermi level in the static crystal's bands, which is crude at 10²¹ per cm³. Phonon drag and polarons are left out, and whether the crystal can be so doped or so heated isn't calculated.", "The remaining notes are on the crystal's structure and ground state.", "Pr is calculated as trivalent, with its 4f electrons held in the core, so their moment and levels are left out. Its PAW file is pslibrary's, regenerated with an added f projector that was set by agreement with VASP.", "Pr's filled 4f level can really lie above the anions' bands, and narrow the gap greatly.", "The gap in r²SCAN is typically 20 to 30% too narrow, by our tests.", "With spin–orbit coupling a gap in r²SCAN is usually too narrow, so it needn't be nearer the real one than the gap without.", "The ground state's values with spin–orbit coupling are our DFT code's without it, plus the changes that VASP finds in r²SCAN, since our DFT code can't add it with our PAW files that hold 4f electrons in the core."], "caution": "Some of these results are doubtful; see the notes after them.", "structure": {"cell": {"a": 3.96, "c": 9.371}, "sites": [["Pr", "1a", 0, 0, 0], ["Bi", "2h", 0.5, 0.5, 0.2731], ["O", "4i", 0, 0.5, 0.1592], ["Br", "1b", 0, 0, 0.5]], "relaxed_in": "r²SCAN", "starting_structure": "a measured one from the Crystallography Open Database"}, "values": {"net_doping_per_cm3": [1e+18, 1e+19, 1e+20, 1e+21], "seebeck_coefficient_microvolt_per_K": {"300 K": [-337, -155, -44, null], "600 K": [-428, -236, -85, null], "900 K": [-484, -289, -120, null]}, "seebeck_coefficient_with_scattering_by_density_of_states_microvolt_per_K": {"300 K": [-292, -116, -21, null], "600 K": [-378, -188, -47, null], "900 K": [-429, -236, -75, null]}, "seebeck_coefficient_by_axis_microvolt_per_K": {"a": {"300 K": [-337, -155, -45, null], "600 K": [-430, -238, -88, null], "900 K": [-486, -292, -124, null]}, "c": {"300 K": [-335, -153, -37, null], "600 K": [-422, -229, -68, null], "900 K": [-468, -272, -94, null]}}, "conductivity_over_relaxation_time_1e18_per_ohm_m_s": {"300 K": [0.1, 1.0, 9.1, null], "600 K": [0.098, 0.97, 8.9, null], "900 K": [0.094, 0.93, 8.7, null]}, "conductivity_over_relaxation_time_by_axis_1e18_per_ohm_m_s": {"a": {"300 K": [0.13, 1.3, 12, null], "600 K": [0.12, 1.2, 12, null], "900 K": [0.12, 1.2, 11, null]}, "c": {"300 K": [0.049, 0.48, 3.9, null], "600 K": [0.046, 0.45, 3.7, null], "900 K": [0.042, 0.41, 3.4, null]}}, "fermi_level_above_the_conduction_band_bottom_eV": {"300 K": [-0.03, 0.04, 0.25, null], "600 K": [-0.13, 0.01, 0.23, null], "900 K": [-0.24, -0.05, 0.22, null]}, "conductivity_mass_in_electron_masses": {"300 K": [0.28, 0.28, 0.31, null], "600 K": [0.29, 0.29, 0.32, null], "900 K": [0.3, 0.3, 0.33, null]}, "seebeck_mass_in_electron_masses": {"300 K": [0.29, 0.3, 0.32, null], "600 K": [0.3, 0.3, 0.32, null], "900 K": [0.31, 0.31, 0.32, null]}, "highest_power_factor_over_relaxation_time_1e10_W_per_m_K2_s": {"300 K": 2.5, "600 K": 6.9, "900 K": 13}, "doping_at_that_power_factor_per_cm3": {"300 K": 1e+19, "600 K": 4e+19, "900 K": 8e+19}, "seebeck_coefficient_at_that_power_factor_microvolt_per_K": {"300 K": -132, "600 K": -129, "900 K": -134}, "gap_of_these_bands_eV": 2.1}, "ground_state": {"method": "r²SCAN", "program": "our DFT code", "energy_above_hull_meV_per_atom": 0, "magnetic_order_without_4f_moments": "none"}, "notes_on_the_results": {"notes": ["The bands are r²SCAN's, corrected by a fit to HSE06's own levels at 58 k-points. Near the edges the fit misses a point that is left out of it by about 5 meV, on average.", "The bands have a gap of 2.10 eV, against a gap of 1.63 eV in r²SCAN. The 4f electrons of Pr are held in the core. That leaves out their moments, which would scatter the carriers, and their levels, which may lie in the gap and trap them.", "Within 0.3 eV of their bottom, the conduction bands have minima at Γ (one valley).", "These bands leave out spin–orbit coupling, which our DFT code can't give with the PAW files that we made to hold 4f in the core. It would change the coefficient wherever it splits or moves a band's edge. In VASP's r²SCAN, the bands have a gap of 1.45 eV with it, and a gap of 1.62 eV without.", "The sums count the calculated bands' states within 1.2 eV of the band edges, with BoltzTraP2's limit on the Fermi function's argument (fd._FD_XMAX) set to 60. For the second set, our script finds the mean squared velocity at each energy in bins of 0.005 meV, on up to eight randomly shifted k-meshes.", "BoltzTraP2 interpolated the bands from 691 k-points that symmetry leaves distinct, and misses further points near the edges by about 1 meV. The crystal's lattice planes lie up to 9.4 Å apart, so each k-point near a band edge was put on a line of 16 across the zone, at right angles to those planes. As a check, the sums were repeated with lines of half as many, and with a Fourier series that is smoother from one line to the next, each time with other random shifts. That changes the given tables of Seebeck coefficients and conductivities by 1% or less, with a coefficient's size taken as at least 86 μV/K and at most 500.", "A null Seebeck coefficient at one doping is where the Fermi level would lie over 0.5 eV beyond the gap, which wasn't calculated.", "The remaining notes are on the crystal's structure and ground state.", "The ground state's band edges weren't searched for again with spin–orbit coupling, so its gap with that may be too wide."]}, "run_times": {"this_property": ["Our DFT code, r²SCAN single point with band energies, 5 runs (8 atoms, 64 k-points): from 7 s (bands at 14 k-points) to 18 s (bands at 126 k-points) on 4 vCPUs (AMD EPYC), summing to 53 s.", "Gaussian-process model of a hybrid's correction to the bands, 3 runs: 1 s each on 4 vCPUs (Intel Xeon), summing to 3 s.", "Our DFT code, HSE06 single point with band energies, 2 runs (8 atoms, 36 k-points, light settings): 87 s (bands at 28 k-points) and 91 s (bands at 20 k-points) on 16 vCPUs (AMD EPYC).", "Our DFT code, r²SCAN single point with band energies, 3 runs (8 atoms, 64 k-points): from 7 s (bands at 176 k-points) to 8 s (bands at 177 k-points) on 16 vCPUs (Intel Xeon), summing to 22 s.", "BoltzTraP2, band interpolation and Boltzmann transport, 3 runs (8 atoms, 6 bands): from 13 s (377 irreducible k-points) to 17 s (691 irreducible k-points) on 4 vCPUs (Intel Xeon), summing to 44 s.", "BoltzTraP2, band interpolation and search for valleys (8 atoms, 6 bands, 168 irreducible k-points): 4 s on 4 vCPUs (Intel Xeon).", "Together these used 60 vCPU-minutes."]}}